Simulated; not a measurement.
{"material": "amorphous Si₀.₉Sn₀.₁O₂ on GaN", "family": "amorphous insulators on GaN and silicon carbide", "design": {"channel": "GaN", "host": "Si", "guest": "Sn", "share": 0.1, "nitrogen": 0}, "what": "one periodic stack of amorphous Si₀.₉Sn₀.₁O₂ and GaN(0001), with two interfaces", "formula": "Ga120Sn4H18N120O89Si36", "method": "Quenched from the melt with the learned potential PET-MAD, and partly relaxed in r²SCAN with the channel's inner planes held. The barriers use this stack's line-up, HSE06 edges for the channel, and dielectric-dependent PBE0 edges for the vibrating glass. The channel is two mirrored halves, whose backs are capped with hydrogen and face each other across a gap.", "check_against_measurements": {"summary": "Barriers for holes were compared with 18 photoemission values from three groups, mostly of simple oxides on GaN. A change of insulator within one group's values was 0.63 eV off, against 1.03 eV for predicting no change, but among the metal oxides alone it was hardly better than predicting no change. Barriers for electrons failed the same check (1.6 eV off, no better than no change), and oxynitrides, the interface's own dipole and the other properties are unchecked.", "properties": {"barrier for holes": {"bar": "missed, with an error in a change of 0.63 eV, where 0.5 was allowed and predicting no change gives 1.03", "least_change_taken_as_resolved": "0.65 eV"}}, "failed": {"barrier for electrons": "an error in a change of 1.63 eV, against a bar of 0.50 and 1.60 for predicting no change"}}, "known_limit": "Against 12 measured cases on GaN and SiC, ten of this method's conduction edges were within about 0.8 eV, as often high as low. MgO's was about 3 eV too low, and that of an oxide of Al and Ti 1.5 eV too high. So a change in the barrier for electrons between insulators was no better than predicting none.", "caveats": ["By our own rule, a cell is partly crystallised if its cations' strongest Bragg peak is over half a perfect crystal's. Glassy ones have 0.15 to 0.4 of it, and some lie between.", "The hybrid's gaps of these glasses can miss those of real films by about 2 eV either way. Silica's is 9.9 eV against a measured 8.9 (Afanas'ev and Stesmans, 2000), and MgO's barriers on GaN are 2.3 eV for holes and 0.1 for electrons, against a measured 1.2 and 2.8 (Supardan and colleagues, 2019)."], "against_photoemission": "This very pair wasn't compared. In the check's SiO₂ on GaN, the barrier for holes is within 0.1 eV of the median of 2 series of measurements (whose values span 1.2 eV). This design may miss by another amount.", "quench_ps": 13.8, "partly_crystallised": false, "strongest_bragg_peak_of_the_cations": 0.175, "barriers_ev": {"electrons": null, "holes": null}, "r2scan_gap_at_one_k_point_ev": 0.018, "largest_force_left_ev_angstrom": 0.145, "structure_from_learned_potential": {"lattice_angstrom": [[9.567, 5.524, 0.0], [-9.567, 5.524, 0.0], [0.0, 0.0, 48.346]], "sites_fractional": [["Ga", 0.0133, 0.5058, 0.5827], ["Ga", 0.1736, 0.8379, 0.5811], ["Ga", 0.9866, 0.9894, 0.5812], ["Ga", 0.1669, 0.3322, 0.579], ["Ga", 0.3351, 0.6696, 0.5804], ["Ga", 0.3323, 0.1655, 0.5814], ["Ga", 0.5122, 0.5218, 0.5802], ["Ga", 0.6768, 0.8282, 0.5827], ["Ga", 0.5051, 0.9995, 0.5798], ["Ga", 0.6716, 0.3344, 0.5817], ["Ga", 0.8431, 0.663, 0.582], ["Ga", 0.837, 0.1714, 0.5765], ["N", 0.1732, 0.6737, 0.5664], ["N", 0.3402, 0.0038, 0.5668], ["N", 0.1606, 0.1594, 0.5679], ["N", 0.3384, 0.5021, 0.5671], ["N", 0.5079, 0.8332, 0.5674], ["N", 0.5042, 0.3419, 0.5707], ["N", 0.6836, 0.6692, 0.5658], ["N", 0.8303, 1.0, 0.5657], ["N", 0.6657, 0.1709, 0.5658], ["N", 0.8396, 0.4942, 0.5677], ["N", 0.0033, 0.8322, 0.5675], ["N", 0.0051, 0.3392, 0.5657], ["Ga", 0.1672, 0.6675, 0.5269], ["Ga", 0.334, 0.9998, 0.527], ["Ga", 0.165, 0.1648, 0.5274], ["Ga", 0.3342, 0.5008, 0.5268], ["Ga", 0.5016, 0.8334, 0.5274], ["Ga", 0.501, 0.3346, 0.528], ["Ga", 0.6696, 0.6678, 0.5265], ["Ga", 0.8324, 0.9988, 0.5263], ["Ga", 0.6657, 0.1674, 0.5263], ["Ga", 0.8346, 0.499, 0.5276], ["Ga", 0.0001, 0.8327, 0.5274], ["Ga", 0.0009, 0.3355, 0.5263], ["N", 0.0, 0.5, 0.5134], ["N", 0.1667, 0.8333, 0.5134], ["N", 0.0, 0.0, 0.5134], ["N", 0.1667, 0.3333, 0.5134], ["N", 0.3333, 0.6667, 0.5134], ["N", 0.3333, 0.1667, 0.5134], ["N", 0.5, 0.5, 0.5134], ["N", 0.6667, 0.8333, 0.5134], ["N", 0.5, 0.0, 0.5134], ["N", 0.6667, 0.3333, 0.5134], ["N", 0.8333, 0.6667, 0.5134], ["N", 0.8333, 0.1667, 0.5134], ["Ga", 0.0, 0.5, 0.4729], ["Ga", 0.1667, 0.8333, 0.4729], ["Ga", 0.0, 0.0, 0.4729], ["Ga", 0.1667, 0.3333, 0.4729], ["Ga", 0.3333, 0.6667, 0.4729], ["Ga", 0.3333, 0.1667, 0.4729], ["Ga", 0.5, 0.5, 0.4729], ["Ga", 0.6667, 0.8333, 0.4729], ["Ga", 0.5, 0.0, 0.4729], ["Ga", 0.6667, 0.3333, 0.4729], ["Ga", 0.8333, 0.6667, 0.4729], ["Ga", 0.8333, 0.1667, 0.4729], ["N", 0.1667, 0.6667, 0.4597], ["N", 0.3333, 1.0, 0.4597], ["N", 0.1667, 0.1667, 0.4597], ["N", 0.3333, 0.5, 0.4597], ["N", 0.5, 0.8333, 0.4597], ["N", 0.5, 0.3333, 0.4597], ["N", 0.6667, 0.6667, 0.4597], ["N", 0.8333, 1.0, 0.4597], ["N", 0.6667, 0.1667, 0.4597], ["N", 0.8333, 0.5, 0.4597], ["N", 0.0, 0.8333, 0.4597], ["N", 1.0, 0.3333, 0.4597], ["Ga", 0.1667, 0.6667, 0.4192], ["Ga", 0.3333, 1.0, 0.4192], ["Ga", 0.1667, 0.1667, 0.4192], ["Ga", 0.3333, 0.5, 0.4192], ["Ga", 0.5, 0.8333, 0.4192], ["Ga", 0.5, 0.3333, 0.4192], ["Ga", 0.6667, 0.6667, 0.4192], ["Ga", 0.8333, 1.0, 0.4192], ["Ga", 0.6667, 0.1667, 0.4192], ["Ga", 0.8333, 0.5, 0.4192], ["Ga", 0.0, 0.8333, 0.4192], ["Ga", 1.0, 0.3333, 0.4192], ["N", 0.0, 0.5, 0.406], ["N", 0.1667, 0.8333, 0.406], ["N", 0.0, 0.0, 0.406], ["N", 0.1667, 0.3333, 0.406], ["N", 0.3333, 0.6667, 0.406], ["N", 0.3333, 0.1667, 0.406], ["N", 0.5, 0.5, 0.406], ["N", 0.6667, 0.8333, 0.406], ["N", 0.5, 0.0, 0.406], ["N", 0.6667, 0.3333, 0.406], ["N", 0.8333, 0.6667, 0.406], ["N", 0.8333, 0.1667, 0.406], ["Ga", 0.0, 0.5, 0.3655], ["Ga", 0.1667, 0.8333, 0.3655], ["Ga", 0.0, 0.0, 0.3655], ["Ga", 0.1667, 0.3333, 0.3655], ["Ga", 0.3333, 0.6667, 0.3655], ["Ga", 0.3333, 0.1667, 0.3655], ["Ga", 0.5, 0.5, 0.3655], ["Ga", 0.6667, 0.8333, 0.3655], ["Ga", 0.5, 0.0, 0.3655], ["Ga", 0.6667, 0.3333, 0.3655], ["Ga", 0.8333, 0.6667, 0.3655], ["Ga", 0.8333, 0.1667, 0.3655], ["N", 0.1667, 0.6667, 0.3522], ["N", 0.3333, 1.0, 0.3522], ["N", 0.1667, 0.1667, 0.3522], ["N", 0.3333, 0.5, 0.3522], ["N", 0.5, 0.8333, 0.3522], ["N", 0.5, 0.3333, 0.3522], ["N", 0.6667, 0.6667, 0.3522], ["N", 0.8333, 1.0, 0.3522], ["N", 0.6667, 0.1667, 0.3522], ["N", 0.8333, 0.5, 0.3522], ["N", 0.0, 0.8333, 0.3522], ["N", 1.0, 0.3333, 0.3522], ["H", 0.3333, 1.0, 0.3311], ["H", 0.1667, 0.1667, 0.3311], ["H", 0.3333, 0.5, 0.3311], ["H", 0.5, 0.8333, 0.3311], ["H", 0.6667, 0.6667, 0.3311], ["H", 0.6667, 0.1667, 0.3311], ["H", 0.8333, 0.5, 0.3311], ["H", 0.0, 0.8333, 0.3311], ["H", 1.0, 0.3333, 0.3311], ["Ga", 0.9983, 0.4979, 0.9997], ["Ga", 0.1676, 0.8331, 0.0], ["Ga", 0.0058, 0.9998, 0.9994], ["Ga", 0.1651, 0.3361, 0.9979], ["Ga", 0.3472, 0.6654, 0.9975], ["Ga", 0.3348, 0.1667, 0.0004], ["Ga", 0.4971, 0.5006, 0.9961], ["Ga", 0.6694, 0.8354, 0.0011], ["Ga", 0.4909, 0.9884, 0.9969], ["Ga", 0.6654, 0.3301, 0.9983], ["Ga", 0.8357, 0.6733, 0.0009], ["Ga", 0.8367, 0.1603, 0.9956], ["N", 0.1732, 0.6641, 0.012], ["N", 0.3337, 0.9988, 0.0139], ["N", 0.1711, 0.173, 0.0137], ["N", 0.333, 0.4953, 0.0135], ["N", 0.501, 0.8336, 0.0146], ["N", 0.5035, 0.3342, 0.014], ["N", 0.6631, 0.6637, 0.0133], ["N", 0.8395, 0.0005, 0.0136], ["N", 0.6664, 0.1587, 0.0101], ["N", 0.8322, 0.5019, 0.0125], ["N", 0.0057, 0.8359, 0.0149], ["N", 0.995, 0.3288, 0.0131], ["Ga", 0.1688, 0.6663, 0.0523], ["Ga", 0.3341, 0.0002, 0.0531], ["Ga", 0.1679, 0.1686, 0.053], ["Ga", 0.3337, 0.4991, 0.0526], ["Ga", 0.4993, 0.8333, 0.0534], ["Ga", 0.5007, 0.3342, 0.0529], ["Ga", 0.6645, 0.6651, 0.0529], ["Ga", 0.8346, 0.001, 0.0529], ["Ga", 0.6666, 0.1643, 0.0513], ["Ga", 0.8326, 0.4998, 0.0528], ["Ga", 0.0013, 0.8346, 0.0539], ["Ga", 0.9993, 0.3316, 0.0526], ["N", 0.0, 0.5, 0.067], ["N", 0.1667, 0.8333, 0.067], ["N", 0.0, 0.0, 0.067], ["N", 0.1667, 0.3333, 0.067], ["N", 0.3333, 0.6667, 0.067], ["N", 0.3333, 0.1667, 0.067], ["N", 0.5, 0.5, 0.067], ["N", 0.6667, 0.8333, 0.067], ["N", 0.5, 0.0, 0.067], ["N", 0.6667, 0.3333, 0.067], ["N", 0.8333, 0.6667, 0.067], ["N", 0.8333, 0.1667, 0.067], ["Ga", 0.0, 0.5, 0.1074], ["Ga", 0.1667, 0.8333, 0.1074], ["Ga", 0.0, 0.0, 0.1074], ["Ga", 0.1667, 0.3333, 0.1074], ["Ga", 0.3333, 0.6667, 0.1074], ["Ga", 0.3333, 0.1667, 0.1074], ["Ga", 0.5, 0.5, 0.1074], ["Ga", 0.6667, 0.8333, 0.1074], ["Ga", 0.5, 0.0, 0.1074], ["Ga", 0.6667, 0.3333, 0.1074], ["Ga", 0.8333, 0.6667, 0.1074], ["Ga", 0.8333, 0.1667, 0.1074], ["N", 0.1667, 0.6667, 0.1207], ["N", 0.3333, 1.0, 0.1207], ["N", 0.1667, 0.1667, 0.1207], ["N", 0.3333, 0.5, 0.1207], ["N", 0.5, 0.8333, 0.1207], ["N", 0.5, 0.3333, 0.1207], ["N", 0.6667, 0.6667, 0.1207], ["N", 0.8333, 1.0, 0.1207], ["N", 0.6667, 0.1667, 0.1207], ["N", 0.8333, 0.5, 0.1207], ["N", 0.0, 0.8333, 0.1207], ["N", 1.0, 0.3333, 0.1207], ["Ga", 0.1667, 0.6667, 0.1612], ["Ga", 0.3333, 1.0, 0.1612], ["Ga", 0.1667, 0.1667, 0.1612], ["Ga", 0.3333, 0.5, 0.1612], ["Ga", 0.5, 0.8333, 0.1612], ["Ga", 0.5, 0.3333, 0.1612], ["Ga", 0.6667, 0.6667, 0.1612], ["Ga", 0.8333, 1.0, 0.1612], ["Ga", 0.6667, 0.1667, 0.1612], ["Ga", 0.8333, 0.5, 0.1612], ["Ga", 0.0, 0.8333, 0.1612], ["Ga", 1.0, 0.3333, 0.1612], ["N", 0.0, 0.5, 0.1744], ["N", 0.1667, 0.8333, 0.1744], ["N", 0.0, 0.0, 0.1744], ["N", 0.1667, 0.3333, 0.1744], ["N", 0.3333, 0.6667, 0.1744], ["N", 0.3333, 0.1667, 0.1744], ["N", 0.5, 0.5, 0.1744], ["N", 0.6667, 0.8333, 0.1744], ["N", 0.5, 0.0, 0.1744], ["N", 0.6667, 0.3333, 0.1744], ["N", 0.8333, 0.6667, 0.1744], ["N", 0.8333, 0.1667, 0.1744], ["Ga", 0.0, 0.5, 0.2149], ["Ga", 0.1667, 0.8333, 0.2149], ["Ga", 0.0, 0.0, 0.2149], ["Ga", 0.1667, 0.3333, 0.2149], ["Ga", 0.3333, 0.6667, 0.2149], ["Ga", 0.3333, 0.1667, 0.2149], ["Ga", 0.5, 0.5, 0.2149], ["Ga", 0.6667, 0.8333, 0.2149], ["Ga", 0.5, 0.0, 0.2149], ["Ga", 0.6667, 0.3333, 0.2149], ["Ga", 0.8333, 0.6667, 0.2149], ["Ga", 0.8333, 0.1667, 0.2149], ["N", 0.1667, 0.6667, 0.2281], ["N", 0.3333, 1.0, 0.2281], ["N", 0.1667, 0.1667, 0.2281], ["N", 0.3333, 0.5, 0.2281], ["N", 0.5, 0.8333, 0.2281], ["N", 0.5, 0.3333, 0.2281], ["N", 0.6667, 0.6667, 0.2281], ["N", 0.8333, 1.0, 0.2281], ["N", 0.6667, 0.1667, 0.2281], ["N", 0.8333, 0.5, 0.2281], ["N", 0.0, 0.8333, 0.2281], ["N", 1.0, 0.3333, 0.2281], ["H", 0.3333, 1.0, 0.2492], ["H", 0.1667, 0.1667, 0.2492], ["H", 0.3333, 0.5, 0.2492], ["H", 0.5, 0.8333, 0.2492], ["H", 0.6667, 0.6667, 0.2492], ["H", 0.6667, 0.1667, 0.2492], ["H", 0.8333, 0.5, 0.2492], ["H", 0.0, 0.8333, 0.2492], ["H", 1.0, 0.3333, 0.2492], ["Si", 0.996, 0.1979, 0.7272], ["O", 0.1413, 0.2906, 0.7102], ["Si", 0.2722, 0.8207, 0.9459], ["O", 0.1859, 0.1941, 0.8251], ["O", 0.863, 0.7449, 0.7628], ["Si", 0.4709, 0.6751, 0.7362], ["O", 0.4675, 0.7427, 0.7069], ["Si", 0.6247, 0.1104, 0.8123], ["O", 0.9774, 0.0525, 0.7391], ["O", 0.879, 0.1619, 0.9587], ["O", 0.2752, 0.8679, 0.9142], ["Sn", 0.0127, 0.9416, 0.7652], ["O", 0.608, 0.656, 0.7411], ["O", 0.8533, 0.7679, 0.9693], ["O", 0.4554, 0.7842, 0.8183], ["Si", 0.3022, 0.341, 0.8113], ["O", 0.4936, 0.2184, 0.7597], ["O", 0.0247, 0.6488, 0.6603], ["O", 0.831, 0.5967, 0.6168], ["O", 0.0848, 0.8387, 0.8764], ["O", 0.4758, 0.6012, 0.8778], ["O", 0.4193, 0.4078, 0.6978], ["Si", 0.3414, 0.1442, 0.7449], ["O", 0.0024, 0.3008, 0.7518], ["Si", 0.8337, 0.7858, 0.9375], ["O", 0.8028, 0.7645, 0.8742], ["O", 0.5135, 0.3944, 0.6456], ["O", 0.7401, 0.1497, 0.8366], ["Si", 0.5613, 0.3286, 0.7854], ["O", 0.3381, 0.6769, 0.618], ["Si", 0.6225, 0.3439, 0.6537], ["Sn", 0.6392, 0.7779, 0.8896], ["Si", 0.4959, 0.3003, 0.9509], ["O", 0.6586, 0.2808, 0.6247], ["O", 0.0704, 0.9989, 0.6452], ["O", 0.6564, 0.4983, 0.7774], ["Si", 0.1116, 0.4929, 0.9469], ["O", 0.6408, 0.306, 0.961], ["O", 0.9836, 0.2086, 0.6562], ["Si", 0.9618, 0.0947, 0.9431], ["O", 0.3579, 0.0968, 0.7146], ["O", 0.4616, 0.0214, 0.822], ["O", 0.673, 0.8895, 0.9655], ["O", 0.6486, 0.2625, 0.8007], ["Si", 0.6831, 0.1384, 0.6293], ["Sn", 0.0174, 0.6148, 0.8131], ["O", 0.335, 0.5194, 0.7359], ["O", 0.5046, 0.4435, 0.9612], ["O", 0.542, 0.012, 0.6169], ["O", 0.2963, 0.0126, 0.6638], ["O", 0.4548, 0.6499, 0.9687], ["O", 0.7166, 0.1247, 0.6612], ["O", 0.234, 0.6565, 0.9457], ["O", 0.824, 0.1794, 0.6131], ["O", 0.0485, 0.4692, 0.7945], ["Si", 0.3592, 0.8538, 0.8283], ["O", 0.5725, 0.6834, 0.6106], ["O", 0.6627, 0.7002, 0.9301], ["O", 0.8732, 0.9419, 0.9273], ["O", 0.5376, 0.8234, 0.6552], ["Si", 0.9204, 0.7265, 0.8848], ["O", 0.6139, 0.2714, 0.8747], ["O", 0.469, 0.9626, 0.6915], ["Si", 0.1408, 0.6106, 0.6484], ["O", 0.6428, 0.9992, 0.7914], ["Si", 0.8466, 0.1099, 0.673], ["Si", 0.4609, 0.2367, 0.8856], ["O", 0.1527, 0.8316, 0.963], ["O", 0.3384, 0.0755, 0.8806], ["O", 0.9145, 0.2487, 0.8788], ["Si", 0.3008, 0.3742, 0.7214], ["O", 0.1384, 0.4723, 0.6608], ["O", 0.3193, 0.8422, 0.861], ["O", 0.6997, 0.9697, 0.8758], ["O", 0.9102, 0.7232, 0.9187], ["O", 0.8677, 0.151, 0.7056], ["O", 0.2768, 0.7294, 0.6671], ["O", 0.8251, 0.9567, 0.6662], ["O", 0.2157, 0.777, 0.8109], ["O", 0.432, 0.3203, 0.8025], ["O", 0.0686, 0.5563, 0.6177], ["O", 0.2458, 0.2983, 0.6586], ["O", 0.1727, 0.4071, 0.9632], ["Si", 0.3648, 0.4505, 0.8666], ["O", 0.4695, 0.7692, 0.7621], ["Si", 0.4035, 0.414, 0.6645], ["O", 0.2135, 0.0098, 0.7606], ["O", 0.3116, 0.1435, 0.618], ["Si", 0.5568, 0.8257, 0.7911], ["Si", 0.064, 0.3426, 0.7832], ["O", 0.8622, 0.8975, 0.6122], ["Si", 0.4319, 0.8104, 0.6804], ["O", 0.8836, 0.5706, 0.8746], ["Si", 0.5617, 0.7628, 0.9465], ["Si", 0.0638, 0.3141, 0.8972], ["Si", 0.4186, 0.0737, 0.6862], ["Si", 0.9021, 0.9006, 0.6457], ["O", 0.3626, 0.1641, 0.9638], ["O", 0.3525, 0.4655, 0.8333], ["O", 0.4852, 0.2861, 0.9177], ["O", 0.7638, 0.4736, 0.6647], ["Si", 0.2148, 0.0044, 0.6359], ["O", 0.0637, 0.4379, 0.9151], ["O", 0.8544, 0.7485, 0.6585], ["O", 0.9301, 0.0678, 0.8473], ["O", 0.3056, 0.2687, 0.7437], ["O", 0.1558, 0.3495, 0.6149], ["O", 0.1759, 0.8654, 0.618], ["Sn", 0.7866, 0.392, 0.8988], ["Si", 0.0196, 0.1046, 0.8195], ["Si", 0.8751, 0.6193, 0.6492], ["O", 0.057, 0.0708, 0.9649], ["O", 0.9789, 0.4851, 0.9627], ["Si", 0.4712, 0.6906, 0.6347], ["O", 0.2048, 0.3826, 0.8788], ["O", 0.4128, 0.3355, 0.8702], ["Si", 0.6941, 0.6599, 0.7689], ["O", 0.0534, 0.1939, 0.9172], ["O", 0.5493, 0.2214, 0.6761], ["O", 0.5176, 0.8027, 0.9177], ["O", 0.2264, 0.3764, 0.7861], ["O", 0.9849, 0.9614, 0.8039], ["Si", 0.1297, 0.335, 0.6471], ["O", 0.6533, 0.7481, 0.7914], ["Si", 0.2529, 0.906, 0.8833], ["O", 0.9749, 0.1972, 0.8004], ["O", 0.4282, 0.5632, 0.6555], ["O", 0.4184, 0.9009, 0.9633], ["Si", 0.8162, 0.1047, 0.86]]}, "structure_after_r2scan": {"lattice_angstrom": [[9.567, 5.524, 0.0], [-9.567, 5.524, 0.0], [0.0, 0.0, 48.346]], "sites_fractional": [["Ga", 0.0107, 0.5061, 0.5823], ["Ga", 0.1704, 0.8376, 0.5815], ["Ga", 0.9818, 0.9891, 0.581], ["Ga", 0.1647, 0.3329, 0.5791], ["Ga", 0.3334, 0.6699, 0.5795], ["Ga", 0.3292, 0.1645, 0.5816], ["Ga", 0.5087, 0.5208, 0.5805], ["Ga", 0.675, 0.8277, 0.5833], ["Ga", 0.5023, 0.999, 0.5794], ["Ga", 0.6675, 0.3341, 0.5811], ["Ga", 0.8392, 0.6625, 0.5818], ["Ga", 0.8334, 0.1719, 0.5766], ["N", 0.17, 0.6733, 0.5664], ["N", 0.3365, 0.0028, 0.567], ["N", 0.1576, 0.1599, 0.5683], ["N", 0.3353, 0.5011, 0.567], ["N", 0.5068, 0.8333, 0.5674], ["N", 0.5002, 0.3409, 0.5707], ["N", 0.6799, 0.6687, 0.566], ["N", 0.8274, 0.0015, 0.5657], ["N", 0.6624, 0.1708, 0.5655], ["N", 0.8373, 0.4946, 0.5677], ["N", 0.9999, 0.8322, 0.5679], ["N", 0.002, 0.3395, 0.5657], ["Ga", 0.1668, 0.6678, 0.5268], ["Ga", 0.3335, 0.9996, 0.527], ["Ga", 0.1645, 0.1648, 0.5274], ["Ga", 0.3338, 0.5005, 0.5267], ["Ga", 0.5018, 0.8336, 0.5273], ["Ga", 0.5002, 0.3345, 0.5279], ["Ga", 0.6691, 0.6678, 0.5265], ["Ga", 0.832, 0.9992, 0.5263], ["Ga", 0.6654, 0.1672, 0.526], ["Ga", 0.8342, 0.4991, 0.5273], ["Ga", 0.9999, 0.8328, 0.5274], ["Ga", 0.0004, 0.3352, 0.5262], ["N", 0.0, 0.5, 0.5134], ["N", 0.1667, 0.8333, 0.5134], ["N", 0.0, 0.0, 0.5134], ["N", 0.1667, 0.3333, 0.5134], ["N", 0.3333, 0.6667, 0.5134], ["N", 0.3333, 0.1667, 0.5134], ["N", 0.5, 0.5, 0.5134], ["N", 0.6667, 0.8333, 0.5134], ["N", 0.5, 0.0, 0.5134], ["N", 0.6667, 0.3333, 0.5134], ["N", 0.8333, 0.6667, 0.5134], ["N", 0.8333, 0.1667, 0.5134], ["Ga", 0.0, 0.5, 0.4729], ["Ga", 0.1667, 0.8333, 0.4729], ["Ga", 0.0, 0.0, 0.4729], ["Ga", 0.1667, 0.3333, 0.4729], ["Ga", 0.3333, 0.6667, 0.4729], ["Ga", 0.3333, 0.1667, 0.4729], ["Ga", 0.5, 0.5, 0.4729], ["Ga", 0.6667, 0.8333, 0.4729], ["Ga", 0.5, 0.0, 0.4729], ["Ga", 0.6667, 0.3333, 0.4729], ["Ga", 0.8333, 0.6667, 0.4729], ["Ga", 0.8333, 0.1667, 0.4729], ["N", 0.1667, 0.6667, 0.4597], ["N", 0.3333, 1.0, 0.4597], ["N", 0.1667, 0.1667, 0.4597], ["N", 0.3333, 0.5, 0.4597], ["N", 0.5, 0.8333, 0.4597], ["N", 0.5, 0.3333, 0.4597], ["N", 0.6667, 0.6667, 0.4597], ["N", 0.8333, 1.0, 0.4597], ["N", 0.6667, 0.1667, 0.4597], ["N", 0.8333, 0.5, 0.4597], ["N", 0.0, 0.8333, 0.4597], ["N", 1.0, 0.3333, 0.4597], ["Ga", 0.1667, 0.6667, 0.4192], ["Ga", 0.3333, 1.0, 0.4192], ["Ga", 0.1667, 0.1667, 0.4192], ["Ga", 0.3333, 0.5, 0.4192], ["Ga", 0.5, 0.8333, 0.4192], ["Ga", 0.5, 0.3333, 0.4192], ["Ga", 0.6667, 0.6667, 0.4192], ["Ga", 0.8333, 1.0, 0.4192], ["Ga", 0.6667, 0.1667, 0.4192], ["Ga", 0.8333, 0.5, 0.4192], ["Ga", 0.0, 0.8333, 0.4192], ["Ga", 1.0, 0.3333, 0.4192], ["N", 0.0, 0.5, 0.406], ["N", 0.1667, 0.8333, 0.406], ["N", 0.0, 0.0, 0.406], ["N", 0.1667, 0.3333, 0.406], ["N", 0.3333, 0.6667, 0.406], ["N", 0.3333, 0.1667, 0.406], ["N", 0.5, 0.5, 0.406], ["N", 0.6667, 0.8333, 0.406], ["N", 0.5, 0.0, 0.406], ["N", 0.6667, 0.3333, 0.406], ["N", 0.8333, 0.6667, 0.406], ["N", 0.8333, 0.1667, 0.406], ["Ga", 0.0, 0.5, 0.3655], ["Ga", 0.1667, 0.8333, 0.3655], ["Ga", 0.0, 0.0, 0.3655], ["Ga", 0.1667, 0.3333, 0.3655], ["Ga", 0.3333, 0.6667, 0.3655], ["Ga", 0.3333, 0.1667, 0.3655], ["Ga", 0.5, 0.5, 0.3655], ["Ga", 0.6667, 0.8333, 0.3655], ["Ga", 0.5, 0.0, 0.3655], ["Ga", 0.6667, 0.3333, 0.3655], ["Ga", 0.8333, 0.6667, 0.3655], ["Ga", 0.8333, 0.1667, 0.3655], ["N", 0.1667, 0.6667, 0.3522], ["N", 0.3333, 1.0, 0.3522], ["N", 0.1667, 0.1667, 0.3522], ["N", 0.3333, 0.5, 0.3522], ["N", 0.5, 0.8333, 0.3522], ["N", 0.5, 0.3333, 0.3522], ["N", 0.6667, 0.6667, 0.3522], ["N", 0.8333, 1.0, 0.3522], ["N", 0.6667, 0.1667, 0.3522], ["N", 0.8333, 0.5, 0.3522], ["N", 0.0, 0.8333, 0.3522], ["N", 1.0, 0.3333, 0.3522], ["H", 0.3333, 1.0, 0.3311], ["H", 0.1667, 0.1667, 0.3311], ["H", 0.3333, 0.5, 0.3311], ["H", 0.5, 0.8333, 0.3311], ["H", 0.6667, 0.6667, 0.3311], ["H", 0.6667, 0.1667, 0.3311], ["H", 0.8333, 0.5, 0.3311], ["H", 0.0, 0.8333, 0.3311], ["H", 1.0, 0.3333, 0.3311], ["Ga", 0.9951, 0.4988, 0.0008], ["Ga", 0.1645, 0.8323, 0.0], ["Ga", 0.0057, 0.0033, 0.9996], ["Ga", 0.163, 0.3392, 0.9969], ["Ga", 0.3466, 0.6668, 0.9986], ["Ga", 0.3344, 0.1653, 0.0015], ["Ga", 0.4948, 0.4959, 0.999], ["Ga", 0.6687, 0.8358, 0.0018], ["Ga", 0.4868, 0.9862, 0.9969], ["Ga", 0.6668, 0.3325, 0.9979], ["Ga", 0.8332, 0.6733, 0.0019], ["Ga", 0.8331, 0.1601, 0.9959], ["N", 0.1712, 0.6637, 0.0118], ["N", 0.3307, 0.9957, 0.0141], ["N", 0.1707, 0.1745, 0.0131], ["N", 0.3294, 0.4941, 0.0136], ["N", 0.5, 0.8338, 0.0148], ["N", 0.5033, 0.3316, 0.0145], ["N", 0.6592, 0.6625, 0.0138], ["N", 0.8376, 0.0012, 0.0136], ["N", 0.6622, 0.1586, 0.0095], ["N", 0.8292, 0.5016, 0.013], ["N", 0.0034, 0.8371, 0.0148], ["N", 0.9927, 0.3283, 0.0126], ["Ga", 0.1683, 0.6664, 0.0527], ["Ga", 0.3334, 0.9994, 0.0537], ["Ga", 0.1675, 0.1687, 0.0531], ["Ga", 0.3323, 0.4986, 0.0533], ["Ga", 0.4992, 0.8334, 0.054], ["Ga", 0.5007, 0.3337, 0.0538], ["Ga", 0.6645, 0.6654, 0.0537], ["Ga", 0.8344, 0.001, 0.0534], ["Ga", 0.6658, 0.1646, 0.0516], ["Ga", 0.8319, 0.4996, 0.0535], ["Ga", 0.0011, 0.8348, 0.0542], ["Ga", 0.9991, 0.3314, 0.0528], ["N", 0.0, 0.5, 0.067], ["N", 0.1667, 0.8333, 0.067], ["N", 0.0, 0.0, 0.067], ["N", 0.1667, 0.3333, 0.067], ["N", 0.3333, 0.6667, 0.067], ["N", 0.3333, 0.1667, 0.067], ["N", 0.5, 0.5, 0.067], ["N", 0.6667, 0.8333, 0.067], ["N", 0.5, 0.0, 0.067], ["N", 0.6667, 0.3333, 0.067], ["N", 0.8333, 0.6667, 0.067], ["N", 0.8333, 0.1667, 0.067], ["Ga", 0.0, 0.5, 0.1074], ["Ga", 0.1667, 0.8333, 0.1074], ["Ga", 0.0, 0.0, 0.1074], ["Ga", 0.1667, 0.3333, 0.1074], ["Ga", 0.3333, 0.6667, 0.1074], ["Ga", 0.3333, 0.1667, 0.1074], ["Ga", 0.5, 0.5, 0.1074], ["Ga", 0.6667, 0.8333, 0.1074], ["Ga", 0.5, 0.0, 0.1074], ["Ga", 0.6667, 0.3333, 0.1074], ["Ga", 0.8333, 0.6667, 0.1074], ["Ga", 0.8333, 0.1667, 0.1074], ["N", 0.1667, 0.6667, 0.1207], ["N", 0.3333, 1.0, 0.1207], ["N", 0.1667, 0.1667, 0.1207], ["N", 0.3333, 0.5, 0.1207], ["N", 0.5, 0.8333, 0.1207], ["N", 0.5, 0.3333, 0.1207], ["N", 0.6667, 0.6667, 0.1207], ["N", 0.8333, 1.0, 0.1207], ["N", 0.6667, 0.1667, 0.1207], ["N", 0.8333, 0.5, 0.1207], ["N", 0.0, 0.8333, 0.1207], ["N", 1.0, 0.3333, 0.1207], ["Ga", 0.1667, 0.6667, 0.1612], ["Ga", 0.3333, 1.0, 0.1612], ["Ga", 0.1667, 0.1667, 0.1612], ["Ga", 0.3333, 0.5, 0.1612], ["Ga", 0.5, 0.8333, 0.1612], ["Ga", 0.5, 0.3333, 0.1612], ["Ga", 0.6667, 0.6667, 0.1612], ["Ga", 0.8333, 1.0, 0.1612], ["Ga", 0.6667, 0.1667, 0.1612], ["Ga", 0.8333, 0.5, 0.1612], ["Ga", 0.0, 0.8333, 0.1612], ["Ga", 1.0, 0.3333, 0.1612], ["N", 0.0, 0.5, 0.1744], ["N", 0.1667, 0.8333, 0.1744], ["N", 0.0, 0.0, 0.1744], ["N", 0.1667, 0.3333, 0.1744], ["N", 0.3333, 0.6667, 0.1744], ["N", 0.3333, 0.1667, 0.1744], ["N", 0.5, 0.5, 0.1744], ["N", 0.6667, 0.8333, 0.1744], ["N", 0.5, 0.0, 0.1744], ["N", 0.6667, 0.3333, 0.1744], ["N", 0.8333, 0.6667, 0.1744], ["N", 0.8333, 0.1667, 0.1744], ["Ga", 0.0, 0.5, 0.2149], ["Ga", 0.1667, 0.8333, 0.2149], ["Ga", 0.0, 0.0, 0.2149], ["Ga", 0.1667, 0.3333, 0.2149], ["Ga", 0.3333, 0.6667, 0.2149], ["Ga", 0.3333, 0.1667, 0.2149], ["Ga", 0.5, 0.5, 0.2149], ["Ga", 0.6667, 0.8333, 0.2149], ["Ga", 0.5, 0.0, 0.2149], ["Ga", 0.6667, 0.3333, 0.2149], ["Ga", 0.8333, 0.6667, 0.2149], ["Ga", 0.8333, 0.1667, 0.2149], ["N", 0.1667, 0.6667, 0.2281], ["N", 0.3333, 1.0, 0.2281], ["N", 0.1667, 0.1667, 0.2281], ["N", 0.3333, 0.5, 0.2281], ["N", 0.5, 0.8333, 0.2281], ["N", 0.5, 0.3333, 0.2281], ["N", 0.6667, 0.6667, 0.2281], ["N", 0.8333, 1.0, 0.2281], ["N", 0.6667, 0.1667, 0.2281], ["N", 0.8333, 0.5, 0.2281], ["N", 0.0, 0.8333, 0.2281], ["N", 1.0, 0.3333, 0.2281], ["H", 0.3333, 1.0, 0.2492], ["H", 0.1667, 0.1667, 0.2492], ["H", 0.3333, 0.5, 0.2492], ["H", 0.5, 0.8333, 0.2492], ["H", 0.6667, 0.6667, 0.2492], ["H", 0.6667, 0.1667, 0.2492], ["H", 0.8333, 0.5, 0.2492], ["H", 0.0, 0.8333, 0.2492], ["H", 1.0, 0.3333, 0.2492], ["Si", 0.9835, 0.1986, 0.7262], ["O", 0.1281, 0.2941, 0.7094], ["Si", 0.2661, 0.822, 0.9449], ["O", 0.17, 0.1909, 0.8236], ["O", 0.8474, 0.7475, 0.764], ["Si", 0.4558, 0.6755, 0.7355], ["O", 0.4501, 0.7398, 0.7062], ["Si", 0.6066, 0.1121, 0.8109], ["O", 0.9642, 0.0508, 0.7368], ["O", 0.8579, 0.1529, 0.9581], ["O", 0.2803, 0.8844, 0.9141], ["Sn", 0.9943, 0.945, 0.7647], ["O", 0.5951, 0.6608, 0.7406], ["O", 0.8432, 0.7594, 0.9695], ["O", 0.4346, 0.7872, 0.8169], ["Si", 0.2883, 0.3413, 0.8112], ["O", 0.4727, 0.2161, 0.761], ["O", 0.0042, 0.6417, 0.6613], ["O", 0.8189, 0.5953, 0.617], ["O", 0.0802, 0.8472, 0.8785], ["O", 0.4648, 0.6038, 0.8775], ["O", 0.4045, 0.4052, 0.6974], ["Si", 0.3225, 0.1407, 0.7454], ["O", 0.9904, 0.2955, 0.7521], ["Si", 0.8183, 0.7758, 0.9383], ["O", 0.7947, 0.7551, 0.8746], ["O", 0.4963, 0.3923, 0.6449], ["O", 0.716, 0.1484, 0.8367], ["Si", 0.5463, 0.332, 0.7853], ["O", 0.3294, 0.6754, 0.617], ["Si", 0.6036, 0.3404, 0.6535], ["Sn", 0.6326, 0.7747, 0.89], ["Si", 0.4891, 0.3056, 0.9521], ["O", 0.6439, 0.2796, 0.6252], ["O", 0.0546, 0.9953, 0.6436], ["O", 0.6394, 0.4999, 0.7767], ["Si", 0.0945, 0.4972, 0.947], ["O", 0.6442, 0.3277, 0.9597], ["O", 0.9696, 0.2055, 0.6555], ["Si", 0.941, 0.0851, 0.943], ["O", 0.3432, 0.0899, 0.7158], ["O", 0.4445, 0.0272, 0.8207], ["O", 0.6661, 0.878, 0.9657], ["O", 0.6365, 0.2673, 0.8004], ["Si", 0.6731, 0.1414, 0.6291], ["Sn", 0.0049, 0.6246, 0.8075], ["O", 0.3222, 0.5182, 0.736], ["O", 0.4818, 0.4391, 0.9634], ["O", 0.535, 0.0121, 0.6166], ["O", 0.2739, 0.0098, 0.6652], ["O", 0.428, 0.648, 0.9663], ["O", 0.7038, 0.1261, 0.6612], ["O", 0.2119, 0.6546, 0.9394], ["O", 0.8155, 0.1882, 0.613], ["O", 0.0598, 0.4983, 0.789], ["Si", 0.3419, 0.8598, 0.8269], ["O", 0.5623, 0.6773, 0.611], ["O", 0.6484, 0.691, 0.9302], ["O", 0.8607, 0.9321, 0.9269], ["O", 0.5234, 0.8205, 0.6547], ["Si", 0.9185, 0.7301, 0.8865], ["O", 0.6226, 0.2807, 0.8816], ["O", 0.4541, 0.961, 0.6905], ["Si", 0.1231, 0.6085, 0.6495], ["O", 0.6268, 0.0009, 0.7909], ["Si", 0.8327, 0.1093, 0.6727], ["Si", 0.4572, 0.2464, 0.8879], ["O", 0.1488, 0.8324, 0.9628], ["O", 0.3443, 0.0862, 0.8802], ["O", 0.8879, 0.256, 0.8788], ["Si", 0.2867, 0.3735, 0.721], ["O", 0.1199, 0.4692, 0.6614], ["O", 0.307, 0.8475, 0.86], ["O", 0.688, 0.9639, 0.8748], ["O", 0.8964, 0.7128, 0.9197], ["O", 0.854, 0.154, 0.7051], ["O", 0.2615, 0.7288, 0.6665], ["O", 0.8109, 0.9559, 0.666], ["O", 0.1978, 0.7908, 0.81], ["O", 0.4233, 0.3279, 0.8042], ["O", 0.0583, 0.5607, 0.618], ["O", 0.2302, 0.2963, 0.658], ["O", 0.1534, 0.4052, 0.9611], ["Si", 0.3533, 0.4516, 0.8674], ["O", 0.4526, 0.7712, 0.761], ["Si", 0.3878, 0.4122, 0.6642], ["O", 0.1941, 0.0091, 0.7618], ["O", 0.3017, 0.1391, 0.6183], ["Si", 0.5383, 0.8264, 0.7901], ["Si", 0.0607, 0.358, 0.782], ["O", 0.8457, 0.8944, 0.6119], ["Si", 0.4174, 0.809, 0.6795], ["O", 0.8982, 0.5734, 0.8769], ["Si", 0.5483, 0.7589, 0.9465], ["Si", 0.0451, 0.3102, 0.8973], ["Si", 0.4005, 0.0705, 0.6866], ["Si", 0.8864, 0.8986, 0.6452], ["O", 0.3686, 0.1607, 0.9651], ["O", 0.3257, 0.4582, 0.8348], ["O", 0.4647, 0.2926, 0.9192], ["O", 0.7428, 0.4717, 0.6652], ["Si", 0.2012, 0.0008, 0.6359], ["O", 0.0141, 0.4233, 0.915], ["O", 0.8389, 0.7475, 0.6587], ["O", 0.9247, 0.0884, 0.8483], ["O", 0.2871, 0.2651, 0.7432], ["O", 0.1431, 0.356, 0.6147], ["O", 0.1667, 0.8614, 0.6187], ["Sn", 0.8161, 0.3913, 0.8946], ["Si", 0.0038, 0.1217, 0.8187], ["Si", 0.8562, 0.616, 0.6496], ["O", 0.044, 0.072, 0.9644], ["O", 0.9665, 0.4916, 0.9634], ["Si", 0.4592, 0.687, 0.6342], ["O", 0.1924, 0.3877, 0.8817], ["O", 0.4116, 0.3429, 0.8707], ["Si", 0.6771, 0.6617, 0.7687], ["O", 0.0237, 0.1838, 0.9157], ["O", 0.5289, 0.2191, 0.6762], ["O", 0.5177, 0.8093, 0.9174], ["O", 0.2185, 0.3802, 0.7858], ["O", 0.9482, 0.9796, 0.8014], ["Si", 0.1144, 0.3346, 0.647], ["O", 0.6323, 0.747, 0.7914], ["Si", 0.2517, 0.9154, 0.8833], ["O", 0.9688, 0.2329, 0.8041], ["O", 0.4102, 0.5611, 0.6558], ["O", 0.4098, 0.8939, 0.9633], ["Si", 0.7932, 0.1009, 0.8586]]}, "definitions": "The barrier for holes is the channel's valence edge less the insulator's, and that for electrons is the insulator's conduction edge less the channel's. By our own rule, the glass's valence edge passes over one filled level for every 20 anions, which in oxides usually puts it 0.2 to 0.7 eV under the highest, and with nitrogen can put it further. Its conduction edge passes over up to as many empty levels that are spread over fewer than ten atoms.", "notes_on_the_results": {"why_null": "Most of this design's stacks have no gap, so charge can cross their interfaces and pin the line-up. The mean barriers are left null, as are those of each stack with no gap."}, "run_times": ["r²SCAN and HSE06 on the channel's crystal (4 atoms): 11 s on 16 vCPUs (Intel Xeon).", "melt, quench and vibrations of the glass with PET-MAD, 6 runs (117 atoms): 1,488 to 1,783 s each on 4 vCPUs (Intel Xeon).", "r²SCAN relaxation of the glass in the DFT code, 6 runs (117 atoms): 205 to 580 s each on 16 vCPUs (AMD EPYC, Intel Xeon).", "levels of the glass in the DFT code, once with HSE06 and twice with dielectric-dependent PBE0, 6 runs (117 atoms): 222 to 464 s each on 16 vCPUs (AMD EPYC).", "melt and quench of the insulator on the channel with PET-MAD, 10 runs (297 atoms): 711 to 2,022 s each on 16 vCPUs (AMD EPYC, Intel Xeon).", "r²SCAN relaxation of the stack in the DFT code, 10 runs (387 atoms): 517 to 1,446 s each on 16 vCPUs (AMD EPYC, Intel Xeon)."]}